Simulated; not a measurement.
{"title": "Selective deposition: MoOCl₄ [tetrachlorooxomolybdenum] on a layer of the inhibitor EtOH [ethanol] on bare W(110)", "layer": {"each_molecule_binds_by": "EtOH → C₂H₅O* + ½ H₂", "molecules_in_the_full_cell": 10, "molecules_per_nm2": 6.7, "note": "The layer is taken as given here, whether or not it would form and last at a process's temperature."}, "notation": "A star marks what is bound to the surface, and an inhibitor's group is written as its formula in square brackets.", "series": [{"series": "Selective deposition: MoOCl₄ [tetrachlorooxomolybdenum] on a layer of EtOH [ethanol] on each surface", "what_changes": "the surface"}, {"series": "Selective deposition: each precursor on a layer of EtOH [ethanol] on bare W(110)", "what_changes": "the precursor"}, {"series": "Selective deposition: MoOCl₄ [tetrachlorooxomolybdenum] on a layer of each inhibitor on bare W(110)", "what_changes": "the inhibitor"}], "method": {"slab": "The slab was cut from the bulk crystal, with 4 atomic layers. The lowest 2 are held at the bulk's places. Its pattern was then repeated in a wider cell. Learned potentials proposed the layer's packing. For this record DFT relaxed all but the 42 held atoms of the slab's 164 (W₈₄C₂₀H₅₀O₁₀), in a periodic cell of 12.94 by 12.94 Å at 118° (1.48 nm²) that is 27.5 Å high. Those atoms and that height are the full layer's.", "dft": "Plane-wave PAW DFT, with a cutoff of 540 eV (around which the plane waves fade out), a 2×2 mesh of k-points shifted from Γ by 0.5 and 0.5 of a step, Gaussian smearing of 0.2 eV and a dipole correction. Each gas is one molecule in a box, at the same cutoff. Structures were converged on r²SCAN+rVV10's own forces, to 0.05 eV/Å, or at worst 0.1, unless a doubt says otherwise, by our optimiser, in which a learned potential only chooses the next point. Each energy is then a single point with a search for lower electronic states, magnetic ones included. The values in optB88-vdW and rev-vdW-DF2 are such single points on r²SCAN+rVV10's structures, and not those methods' own minima or saddles.", "search": "The structures were proposed by the potential PET-MAD (PET-MAD-S 1.6, learned from r²SCAN without spin), with D3(BJ) added. For binding, the whole precursor was dropped on the layer from up to 32 starts, and the lowest were briefly annealed with the layer. A reaction's own start counts as bound too, unless the potential's way in to it has a hump that would hinder it. A lower start behind such a hump is noted, or listed as a reaction if it binds by over 1.8 eV. Each search's energies count from the lowest, in DFT, of a few forms of the layer alone, among them any lower one that it had itself made. These reactions were searched, unless a note says otherwise: the sort that is fastest on the clean face and up to two others, at the roomiest places that the layer leaves, and the likeliest of a few sorts of attack on the inhibitor. For each, the precursor was lowered into the layer from up to 32 starts, held with its bonds half made, and annealed. The lowest structures were climbed to saddles, or scanned along those bonds. Where the top was low, the precursor was also drawn back out by stages, to look for a higher point on its way in. DFT then converged the best path's top and its products, but didn't follow the path between them. A saddle has a negative curvature in DFT along the reacting bonds, and may have soft unstable motions besides. Where none was reached, the top is a structure that springs held, without the springs' energy, which can lie above or below the true saddle. Where the way in has a top too, the values are for the one whose free energy at 500 K is estimated to be higher, and each rate takes whichever is higher by its own method and temperature. One search or more was repeated with springs that keep the face's reacting atoms or the attacked inhibitor in place, as its first path had strayed. That can also bar a real path, such as one that pulls an atom out of the face. A second learned potential also annealed some of the best structures, and its structure is used where DFT found that clearly lower. A lower pose or path, or another reaction altogether, may exist.", "warnings": "The optimiser's points go through the program's interface for dynamics, which can warn of a trajectory's energy whenever the search jumps to an unrelated structure. A real change of electronic state at a given structure shows against its single point, and is then listed as a doubt.", "states": "All of these are r²SCAN+rVV10's, unless a key names another method. An atom's number is its place in the cell, and a bonded neighbour is any atom within about 1.3 times the sum of the covalent radii, which at a saddle can be a mere contact. Energies count from the surface before the step, with any arriving gas far away. Atoms' moments are Hirshfeld's. The dipole is the whole cell's, and is positive where its positive end is on top. The room above a site is the mean distance to the inhibitors' nearest heavy atom from points 1.5, 3 and 4.5 Å above it, each counted up to 6 Å. Positions are those of the precursor and the atoms that hold it, with the vacuum along +z.", "rates": "Rates are by transition-state theory, from each named method's energies on r²SCAN+rVV10's structures, with a value for each temperature. The spread is the range of the methods' logarithms. rev-vdW-DF2 and optB88-vdW are close kin, so their agreement shows little. Gases are ideal, with their translation, rigid rotation, symmetry number and spin. Vibrations from the clean face are r²SCAN+rVV10's harmonic ones for the same sort of state without the inhibitor, so they leave out any entropy that crowding takes. Estimated vibrations come from a rule of ours, which turns a gas's rigid motions into soft vibrations and is fitted to calculated ones, so their prefactors are only typical ones. On 919 calculated states, most of them outside that fit, it misses the free energy's thermal part by 12% on average (about 13-fold in a rate at 280 °C), and by far more with bulky ligands, so it's shifted to match a like calculated state where there is one. Every site is taken to cover 0.2 nm², to match the calculated one, to ignore its neighbours and to trap each molecule that strikes it while it's empty. Desorption follows from that by detailed balance. “At once” marks a constant over kT/h, about 10¹³ s⁻¹, where this theory fails and no spread is given. A reaction's rate is how fast an unreacted site is converted for good, if that were its only reaction. A product can fall back until its by-product leaves, or until a further step uses it up, which is assumed to take a second. Only the time that a site spends unreacted is counted, so a rate can exceed that step's. The rate includes the wait for a molecule, so it can't exceed the collisions, and methods that all reach that limit may still differ on the barrier. Tunnelling, other conformers and a weakly bound molecule's free gliding are left out, so the spread isn't the whole error. These are single steps on an ideal face, and not rates of growth."}, "known_errors": ["This method's transition states missed our check against measurements: r²SCAN+rVV10 put 18 of 19, mostly of small molecules on silicon and metals, lower against the gas than experiments do, and was off by 0.38 eV on average (76% of their mean size, or 3.7 decades in a rate at 250 °C), and rev-vdW-DF2 by 0.30 eV (59%). A second check judged r²SCAN+rVV10's mean errors by pass marks that we fixed beforehand. Its measurements are mostly of small molecules, and its desorptions mostly of weakly bound ones, near 200 K. The 55 free-energy barriers to desorption from metals were 22% off, mostly too high, which passes, but is no better than guessing one value for all (rev-vdW-DF2 was 30% off, mostly too low, and misses). Without Au and Ag r²SCAN+rVV10's error is 32%, which would miss. The 31 on bare oxides and graphite were 18% off, which passes (rev-vdW-DF2 was 29% off, and misses). The 20 prefactors of desorption were 1.5 decades off, mostly too high, which only just passes, but is no better than guessing one value for all. The 16 free-energy barriers to a first reaction on metals were 26% off, mostly too low, which misses (rev-vdW-DF2 was 26% off, mostly too low, and misses). The 14 free-energy barriers to a layer's decomposition on metals were 51% off, mostly too high, which misses, and is no better than guessing one value for all (rev-vdW-DF2 was 50% off, and misses). The worst was four times too high, in a perfect layer that left its fragments no free site, and 3 more layers gave no value. The 10 chances that a precursor reacts at a collision were 4.2 decades off, too high in 8, which misses, and is no better than guessing one value for all (rev-vdW-DF2 was 4.0 decades off, too high in 8, and misses). About half of those references are our estimates from the dose that saturates a face, whereas the calculation is for its best site. The 12 chances that H₂ or CH₄ reacts at a collision with a metal were 1.6 decades off, too high in 12, which passes (rev-vdW-DF2 was 1.0 decades off, too high in 10, and passes). The 43 full layers' densities were 27% off, which misses. On metals the outcome was right for 42 of 43 molecules that react on heating, and 18 of 27 that leave whole, which misses. Another 5 of its slowest cases hadn't ended. No rate was checked for a precursor of Mo, Ru or Hf, on a native oxide, or for any precursor on a layer.", "The layer is one packing in a small periodic cell, on an ideal slab, and a missing molecule repeats in every cell. A real layer has a range of gaps, and boundaries and dirt, and can spread aside to make room. A co-reactant can also change it, as by hydrolysing a silane's remaining ligands. So these numbers don't say whether a real film grows. No barrier in a layer has been checked against a measurement.", "Forty cases on layers were searched again, from another seed and with twice the effort. In r²SCAN+rVV10, 76 bound states moved by 0.06 eV on average (5% of the binding), and three were lower by 0.2 to 0.9 eV. 126 reactions' tops moved by 0.15 eV (13% of their mean distance from the gas's level): 12 were lower by 0.2 to 1.3 eV, and 14 higher by 0.2 to 1.0. So the fastest rate at 250 °C moved over a hundredfold on 17 of 75 faces. Both searches share their potentials and their rules for sites, and can miss the same path.", "Outside the rates, energies are electronic ones, extrapolated to no smearing, with no zero-point, thermal or entropy terms and no spin–orbit coupling. They hold for this slab and coverage, and the slab's size wasn't varied for this case.", "These are calculated steps on ideal slabs, and no forecast of whether or where a film grows, even where the methods agree. A rule that we built on such steps called 22 of 50 published cases of selective deposition rightly (44%), where always saying “no selectivity” gets 25."], "on_the_full_layer": {"the_layer_alone": {"room_above_the_roomiest_site_Å": 2.2, "work_function_eV": 2.77, "dipole_e_Å": 1.87}, "binding": {"doubts": ["Some of these results are doubtful; see the notes after them."], "value": {"quantity": "adsorption energy of the whole precursor, which is negative where it binds", "eV": {"r²SCAN+rVV10": -2.4, "optB88-vdW": -2.17, "rev-vdW-DF2": -1.91}, "agreement": "The slab's 3 methods with dispersion agree on the sign, and span 0.49 eV, or 20% of r²SCAN+rVV10's value."}, "held_by": "the charge that it has traded with the surface, with no bond or hydrogen bond, going by distances", "shortest_distances_Å": {"its Cl to an inhibitor's H": 2.61}, "height_of_its_Mo_above_the_undisturbed_layer's_highest_heavy_atom_Å": 1.8, "bader_charge_of_the_bound_molecule_e": -0.91, "notes_on_the_results": {"doubts": ["The bound precursor is partly or wholly an ion, with no bond to the face or the layer. Such ions repel, so this binding holds only for about one to a cell, and doesn't show that they would fill the sites. No hybrid checked that transfer of charge, which semilocal functionals tend to overstate."]}}, "reactions": [{"sort": "scission of its Mo–Cl bond", "equation": "MoOCl₄ → MoOCl₃* + Cl*"}, {"sort": "an attack at the O that anchors the inhibitor, with a ligand going to the face's W", "equation": "[C₂H₅O]* + MoOCl₄ → Cl* + [C₂H₅O]MoOCl₃, where the product has changes beyond this equation (with all the products on the surface, 1 more Cl parted from the Mo)", "outcome": "The learned potential found no barrier to the change of bonds, and DFT didn't test that.", "doubts": ["Some of these results are doubtful; see the notes after them."], "values": [{"quantity": "reaction energy with all the products on the surface, from the layer and the gas apart", "eV": {"r²SCAN+rVV10": -2.09, "optB88-vdW": -1.81, "rev-vdW-DF2": -1.61}, "agreement": "The slab's 3 methods with dispersion agree on the sign, and span 0.48 eV, or 23% of r²SCAN+rVV10's value."}, {"quantity": "reaction energy with its last product in the gas, from the layer and the gas apart", "eV": {"r²SCAN+rVV10": -0.93, "optB88-vdW": -0.82, "rev-vdW-DF2": -0.92}, "agreement": "The slab's 3 methods with dispersion agree on the sign, and span 0.11 eV, or 12% of r²SCAN+rVV10's value."}], "states": [{"state": "the products on the surface", "energy_eV": -2.09, "lengths_Å": {"Mo165–O127": 1.88, "Mo165–Cl167": 4.05, "Cl167–W77": 2.48}, "height_of_its_Mo_above_the_undisturbed_layer's_highest_heavy_atom_Å": 1.2, "bonded_neighbours_Å": {"W77": "Cl167 2.48, 10 W at 2.65 to 3.19", "O127": "C126 1.42, Mo165 1.88", "Mo165": "O166 1.69, O127 1.88, Cl169 2.30, Cl170 2.30", "Cl167": "W77 2.48, W73 2.55, W76 2.60"}, "bader_charges_e": {"W77": 0.12, "O127": -1.1, "Mo165": 2.15, "Cl167": -0.63}, "moments_muB": {"cell": 1.37, "W77": 0.0, "O127": 0.05, "Mo165": 1.07, "Cl167": 0.0}, "work_function_eV": 4.03, "dipole_e_Å": 0.84}, {"state": "the surface without what leaves", "energy_eV": -0.93, "lengths_Å": {"Cl167–W77": 2.72}, "bonded_neighbours_Å": {"W77": "10 W at 2.62 to 3.21, Cl167 2.72", "Cl167": "W82 2.49, W81 2.66, W77 2.72"}, "bader_charges_e": {"W77": 0.09, "Cl167": -0.68}, "work_function_eV": 2.9, "dipole_e_Å": 1.76}], "positions_Å": {"the products on the surface": "W73 7.56 3.33 12.59; W76 10.16 1.65 12.79; W77 10.11 4.47 12.61; W80 12.95 0.00 12.72; W81 12.77 2.81 12.58; C126 12.33 4.97 16.84; O127 11.25 4.06 16.98; Mo165 10.52 3.02 18.37; O166 9.11 2.19 17.96; Cl167 9.17 3.27 14.56; Cl168 11.95 1.60 14.54; Cl169 10.24 4.40 20.18; Cl170 12.12 1.56 19.19"}, "notes_on_the_results": {"doubts": ["The surface without what leaves was built afresh from the undisturbed layer, which gave a lower form than the search's own. No path to that form was searched.", "Bonds that the equation doesn't show have changed in the products on the surface (Mo165–Cl168 parted), and its energy includes that."]}}], "not_searched": ["The clean face's reaction MoOCl₄ → MoCl₂* + O* + Cl* + Cl*, in which further bonds part too wasn't searched here."], "rates": {"celsius": [250, 400, 550], "gas_pressure_Pa": 10, "log10_collisions_with_a_site_per_second": [4.2, 4.1, 4.1], "the_whole_molecule": {"vibrations": "estimated", "entropy_of_adsorption_J_per_mol_K_at_400_C_and_1_bar": -166, "desorption": {"log10_prefactor_per_second_at_400_C": 16.6, "arrhenius_activation_energy_eV_at_400_C": {"r²SCAN+rVV10": 2.25, "rev-vdW-DF2": 1.76, "optB88-vdW": 2.03}, "log10_rate_constant_per_second": {"r²SCAN+rVV10": [-5.2, -0.3, 2.8], "rev-vdW-DF2": [-0.4, 3.4, 5.8], "optB88-vdW": [-3.0, 1.4, 4.2], "spread": [4.8, 3.7, 3.0]}}, "log10_share_of_sites_taken_if_it_did_not_react": {"r²SCAN+rVV10": [0.0, 0.0, 0.0], "rev-vdW-DF2": [0.0, -0.1, -1.7], "optB88-vdW": [0.0, 0.0, -0.4], "spread": [0.0, 0.1, 1.7]}}, "reactions": [{"equation": "MoOCl₄ → MoOCl₃* + Cl*"}, {"equation": "[C₂H₅O]* + MoOCl₄ → Cl* + [C₂H₅O]MoOCl₃, where the inhibitor's group is in square brackets, and the product has changes beyond this equation (with all the products on the surface, 1 more Cl parted from the Mo)", "note": "No barrier was found on the path to its product, so its rate is an upper limit.", "vibrations": "estimated", "log10_chance_that_a_colliding_molecule_reacts_before_it_leaves": {"r²SCAN+rVV10": [0.0, 0.0, 0.0], "rev-vdW-DF2": [0.0, 0.0, 0.0], "optB88-vdW": [0.0, 0.0, 0.0], "spread": [0.0, 0.0, 0.0]}, "log10_rate_per_site_per_second_if_it_were_the_only_reaction": {"r²SCAN+rVV10": [4.1, 4.1, 4.1], "rev-vdW-DF2": [4.2, 4.1, 4.1], "optB88-vdW": [4.2, 4.1, 4.1], "spread": [0.1, 0.0, 0.0]}}]}}, "on_the_layer_with_one_molecule_missing": {"the_layer_alone": {"room_above_the_roomiest_site_Å": 2.1, "work_function_eV": 2.76, "dipole_e_Å": 1.88}, "binding": {"doubts": ["Some of these results are doubtful; see the notes after them."], "value": {"quantity": "adsorption energy of the whole precursor, which is negative where it binds", "eV": {"r²SCAN+rVV10": -4.75, "optB88-vdW": -3.53, "rev-vdW-DF2": -3.63}, "agreement": "The slab's 3 methods with dispersion agree on the sign, and span 1.22 eV, or 26% of r²SCAN+rVV10's value."}, "held_by": "bonding of its Mo to the face's W, bonding of its O to the face's W and bonding of its Cl to the face's W", "shortest_distances_Å": {"its Mo to the face's W": 2.52}, "height_of_its_Mo_above_the_undisturbed_layer's_highest_heavy_atom_Å": -2.5, "bader_charge_of_the_bound_molecule_e": -2.78, "notes_on_the_results": {"doubts": ["The search met a form of the layer that lies 0.21 eV below the one that it was given, and its energies count from that.", "The search moved inhibitors by up to 2.3 Å across the face, and the energies include that. No barrier to those moves was calculated, so the layer may block more than this shows."]}}, "reactions": [{"sort": "scission of its Mo–Cl bond", "equation": "MoOCl₄ → MoOCl₃* + Cl*", "outcome": "Its products didn't keep their bonds as DFT relaxed them."}], "not_searched": ["No further reaction was searched, since in the learned potential the precursor reacts freely with the face itself."], "note_on_the_rates": "The bound precursor hardly leaves at these temperatures, so its metal is taken up however slowly it then reacts.", "rates": {"celsius": [250, 400, 550], "gas_pressure_Pa": 10, "log10_collisions_with_a_site_per_second": [4.2, 4.1, 4.1], "the_whole_molecule": {"vibrations": "estimated", "entropy_of_adsorption_J_per_mol_K_at_400_C_and_1_bar": -193, "desorption": {"log10_prefactor_per_second_at_400_C": 18.0, "arrhenius_activation_energy_eV_at_400_C": {"r²SCAN+rVV10": 4.62, "rev-vdW-DF2": 3.5, "optB88-vdW": 3.4}, "log10_rate_constant_per_second": {"r²SCAN+rVV10": [-26.6, -16.6, -10.3], "rev-vdW-DF2": [-15.8, -8.2, -3.5], "optB88-vdW": [-14.8, -7.5, -2.9], "spread": [11.8, 9.1, 7.4]}}, "log10_share_of_sites_taken_if_it_did_not_react": {"r²SCAN+rVV10": [0.0, 0.0, 0.0], "rev-vdW-DF2": [0.0, 0.0, 0.0], "optB88-vdW": [0.0, 0.0, 0.0], "spread": [0.0, 0.0, 0.0]}}}, "notes_on_the_results": {"doubts": ["No reaction with lasting products was found, which doesn't show that there is none."]}}, "run_times": ["annealing of the layer with the learned potential PET-MAD and D3(BJ), 2 runs (156 to 164 atoms): 1,045 to 1,396 s each on 16 vCPUs (AMD EPYC).", "search for the precursor's poses on the layer with the learned potential PET-MAD and D3(BJ), 2 runs (162 to 170 atoms): 726 to 926 s each on 16 vCPUs (AMD EPYC).", "search for the precursor's reaction in the layer with the learned potential PET-MAD and D3(BJ), 4 runs (162 to 170 atoms): 3,894 to 7,283 s each on 16 vCPUs (AMD EPYC, Intel Xeon).", "r²SCAN+rVV10 relaxation of a molecule in the DFT code, with the learned potential PET-MAD choosing the steps, 2 runs (6 to 13 atoms): 19 to 127 s each on 8 vCPUs (AMD EPYC, Intel Xeon).", "r²SCAN+rVV10 single point of a molecule in the DFT code, with a search for lower electronic states, 2 runs (6 to 13 atoms): 23 to 144 s each on 8 vCPUs (AMD EPYC, Intel Xeon).", "r²SCAN+rVV10 relaxation, with the learned potential PET-MAD choosing the steps, 15 runs (156 to 170 atoms): 70 to 1,825 s each on 16 vCPUs (AMD EPYC, Intel Xeon).", "anneals by molecular dynamics, and relaxations with a learned potential, and not DFT, 3 runs (162 to 170 atoms): 140 to 179 s each on one shared H100.", "r²SCAN+rVV10 single point, with a search for lower electronic states, 11 runs (156 to 170 atoms): 945 to 2,876 s each on 16 vCPUs (AMD EPYC, Intel Xeon).", "r²SCAN+rVV10 relaxation, with the learned potential PET-MAD choosing the steps, 3 runs (170 atoms): 518 to 1,292 s each on 32 vCPUs (AMD EPYC, Intel Xeon).", "r²SCAN+rVV10 single point, with a search for lower electronic states, 4 runs (170 atoms): 380 to 1,675 s each on 32 vCPUs (AMD EPYC, Intel Xeon).", "r²SCAN+rVV10 held relaxation, with the learned potential PET-MAD choosing the steps (170 atoms): 344 s on 16 vCPUs (AMD EPYC).", "r²SCAN+rVV10 held relaxation, with the learned potential PET-MAD choosing the steps (170 atoms): 1,942 s on 32 vCPUs (Intel Xeon).", "rev-vdW-DF2 single point, with a search for lower electronic states, 7 runs (156 to 164 atoms): 434 to 1,526 s each on 16 vCPUs (AMD EPYC, Intel Xeon).", "optB88-vdW single point, with a search for lower electronic states, 7 runs (156 to 164 atoms): 426 to 1,497 s each on 16 vCPUs (AMD EPYC, Intel Xeon).", "rev-vdW-DF2 single point of a molecule in the DFT code, with a search for lower electronic states, 2 runs (6 to 13 atoms): 37 to 56 s each on 8 vCPUs (AMD EPYC, Intel Xeon).", "optB88-vdW single point of a molecule in the DFT code, with a search for lower electronic states, 2 runs (6 to 13 atoms): 19 to 36 s each on 8 vCPUs (AMD EPYC).", "rev-vdW-DF2 single point, with a search for lower electronic states, 4 runs (170 atoms): 242 to 947 s each on 32 vCPUs (AMD EPYC, Intel Xeon).", "optB88-vdW single point, with a search for lower electronic states, 4 runs (170 atoms): 267 to 1,210 s each on 32 vCPUs (AMD EPYC, Intel Xeon).", "r²SCAN+rVV10 search for a saddle in the DFT code, with the learned potential PET-MAD choosing the steps, 2 runs (162 atoms): 1,257 to 1,644 s each on 16 vCPUs (AMD EPYC)."]}